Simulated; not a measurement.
{"material": "Y on Ga₂AsP(001)", "family": "semiconductors under one contact", "design": {"semiconductor": "Ga2AsP", "face": "(001)", "contact": "Y"}, "name": "Y on Ga₂AsP(001)", "semiconductor": "Ga2AsP", "semiconductor_face": "(001)", "contact": "Y", "contact_structure": "hcp", "contact_space_group": "P6_3/mmc", "spin": "none, so any magnetic order is left out", "terminating_element": null, "segregated_element": null, "method": "Periodic cells of alternating semiconductor and contact, each with two interfaces and its own orientation of the contact, which takes the strain. The learned potential PET-MAD chose each cell's endings and arrangement. Our DFT code then relaxed all but the semiconductor's middle in r²SCAN (PAW, 480 eV). A barrier joins r²SCAN's Fermi level to the bulk's HSE06 band edges through the electrostatic potential in that middle, with spin–orbit coupling in the valence edge. It and the interface energy are means of the cell's two interfaces. The interface energy is against the bulk semiconductor and the strained contact, whose strain energy is the learned potential's, at the chemical potentials given, which are in the middle of any range that is left free, and against the pure element for any added atoms. That with no reservoir has each cell at the potentials that favour it least, of those that the two crystals allow with the difference between the two mixed elements held as given. A relaxation has settled once its forces are under 0.12 eV/Å and the next step promises under 0.03 eV, or once they are under 0.35 eV/Å and two steps have gained under 0.03 eV.", "check_against_measurements": {"summary": "The calculated electron barriers were compared with 84 published values, for cleanly laid metals and a few silicides on 16 semiconductors, and their difference between two semiconductors under one contact was 0.42 eV off (root mean square), or 0.38 eV without two partly finished cases. Diamond, SiC, GaN and ZnO were then set aside, as their barriers had been 0.6 to 1.2 eV off in separate checks of changing the contact, and on the other eleven it was 0.30 eV off, against 0.58 eV for predicting none, with barriers that were 0.16 eV too low on average, and nearly 0.4 eV on ZnS, ZnTe and CdTe. The difference between two contacts on one III–V crystal was worse than predicting none, and so was that between two nitrides or other such compounds on Si or Ge. On Ge, counting a later comparison, six of the seven contacts that were calculated under 0.35 eV measure 0.49 to 0.60. The ordered alloys, InAs, GaSb, AlSb, AlP, BP, BAs, BeTe, CdSe, the polar faces of CdS, compound contacts on any of these but Si and Ge, hole barriers, interface energies and the effect of changing the face are unchecked.", "properties": {"electron barrier": {"bar": "missed, with an error in a change of 0.42 eV, against a bar of 0.40 and 1.50 for predicting no change, once two partly finished cases are counted", "least_change_taken_as_resolved": "0.45 eV"}}, "failed": {"a barrier's change between two contacts on one III–V crystal": "an error in a change of 0.22 eV, against a bar of 0.40 and 0.17 for predicting no change", "a barrier's change between two nitrides or other such compounds on Si or Ge": "an error in a change of 0.36 eV, against a bar of 0.40 and 0.26 for predicting no change"}}, "notes": ["arsenic's chemical potential is against its layers as r²SCAN relaxed them, which lie much further apart than in grey arsenic", "every interface is clean and at 0 K; the search lets the outer 3 to 4 Å of each crystal mix, which for a reactive metal can take up most or all of the contact, as that may be only 11 Å thick", "the search is short and can miss the lowest arrangement, and the barriers have no image lowering or band bending", "the k-mesh is shifted to leave out the zone's centre, so states at a band's very edge aren't sampled; a negative barrier means that the Fermi level lies in the band, and its size is rough", "VASP supplied the band edges' small steps from the k-mesh to the true extrema, and the spin–orbit shift", "the two mixed elements' chemical potentials differ as the energies of formation of GaAs and GaP do, or as nearly as the contact allows", "Ga₂AsP is an ordered crystal, which stands for the alloy with equal parts"], "caution": "Some of these results are doubtful; see the notes after them.", "electron_barrier_eV": 0.57, "hole_barrier_eV": 1.23, "hse06_band_gap_eV": 1.81, "interface_energy_J_per_m2": -3.61, "interface_energy_with_no_reservoir_J_per_m2": -3.15, "values_are": "means over the cells", "cells_without_a_result": 0, "barrier_standard_error_eV": 0.14, "barrier_standard_error_is": "from the 0.14 eV by which such a contact's cells usually scatter", "chemical_potentials_against_the_elements_eV": {"Ga": -0.44, "As": -0.44, "P": -0.59, "Y": 0.0}, "cells": [{"contact_face": "(10-10)", "contact_strains_percent": [0.6, -2.4], "area_angstrom2": 61.8, "formula": "As22Ga36P22Y30", "electron_barrier_eV": 0.57, "hole_barrier_eV": 1.23, "interface_energy_J_per_m2": -3.61, "rough_electron_barriers_at_the_semiconductors_upper_and_lower_faces_from_the_field_in_its_middle_eV": [0.5, 0.65], "k_mesh": [6, 2, 1], "largest_force_eV_per_angstrom": 0.085, "relaxation_settled": true, "thickest_mixed_layer_angstrom": 3.7, "contact_atoms": 30, "contact_atoms_over_3.6_angstrom_from_the_semiconductors": 7, "structure_from_the_learned_potential": {"lattice_angstrom": [[3.93, 3.931, 0.0], [-7.861, 7.861, 0.0], [-0.796, 0.929, 42.694]], "species": ["Y", "P", "Y", "P", "Y", "P", "Y", "Y", "Y", "As", "Y", "Y", "P", "P", "Y", "Ga", "Ga", "Ga", "Ga", "As", "As", "As", "As", "Ga", "Ga", "Ga", "Ga", "P", "P", "P", "P", "Ga", "Ga", "Ga", "Ga", "As", "As", "As", "As", "Ga", "Ga", "Ga", "Ga", "P", "P", "P", "P", "Ga", "Ga", "Ga", "Ga", "As", "As", "As", "As", "Ga", "Ga", "Ga", "Ga", "P", "P", "P", "P", "Ga", "Ga", "Ga", "Ga", "As", "As", "As", "As", "Ga", "Ga", "Ga", "Ga", "P", "P", "P", "P", "Ga", "Ga", "Ga", "Ga", "Y", "Y", "As", "Y", "Y", "P", "As", "Y", "As", "As", "Y", "Y", "As", "Y", "Y", "Y", "Y", "Y", "Y", "Y", "Y", "Y", "Y", "Y", "Y", "Y", "Y"], "cartesian_positions_angstrom": [[-2.286, 9.714, -18.906], [1.544, 1.973, -16.105], [3.493, 3.95, -16.266], [1.506, 5.933, -15.893], [-0.416, 7.88, -16.045], [-2.365, 9.794, -16.115], [-4.314, 7.816, -16.038], [-0.461, 3.972, -15.985], [1.565, 1.989, -13.342], [3.584, 3.925, -13.392], [1.5, 5.887, -13.18], [-2.369, 9.734, -13.365], [-4.405, 7.819, -13.204], [-0.489, 3.932, -13.137], [-2.489, 5.82, -12.945], [-0.568, 7.833, -11.572], [3.098, 3.921, -10.978], [-3.284, 7.911, -11.012], [0.5, 3.926, -10.912], [-3.892, 5.812, -9.9], [-0.033, 6.018, -9.812], [-0.033, 1.922, -9.689], [-3.933, 9.842, -9.728], [-5.846, 5.928, -8.337], [-2.025, 2.036, -8.274], [-1.988, 5.853, -8.33], [-5.903, 9.75, -8.246], [-1.968, 7.859, -7.014], [-5.878, 7.819, -6.93], [1.951, 3.931, -6.993], [-1.965, 3.954, -6.931], [-3.93, 3.931, -5.61], [-3.93, 7.862, -5.61], [0.0, 0.0, -5.61], [0.0, 3.931, -5.61], [-3.93, 5.896, -4.171], [-3.93, 9.827, -4.171], [0.0, 1.965, -4.171], [0.0, 5.896, -4.171], [-1.965, 9.827, -2.731], [-5.896, 9.827, -2.731], [1.965, 5.896, -2.731], [-1.965, 5.896, -2.731], [-1.965, 7.862, -1.39], [-5.896, 7.862, -1.39], [1.965, 3.931, -1.39], [-1.965, 3.931, -1.39], [-3.93, 3.931, -0.048], [-3.93, 7.862, -0.048], [0.0, 0.0, -0.048], [0.0, 3.931, -0.048], [-3.93, 5.896, 1.39], [-3.93, 9.827, 1.39], [0.0, 1.965, 1.39], [0.0, 5.896, 1.39], [-1.965, 9.827, 2.83], [-5.896, 9.827, 2.83], [1.965, 5.896, 2.83], [-1.965, 5.896, 2.83], [-1.965, 7.862, 4.172], [-5.896, 7.862, 4.172], [1.965, 3.931, 4.172], [-1.965, 3.931, 4.172], [-3.93, 3.931, 5.513], [-3.93, 7.862, 5.513], [0.0, 0.0, 5.513], [0.0, 3.931, 5.513], [-3.934, 5.907, 6.992], [-3.958, 9.829, 6.95], [0.008, 1.939, 7.001], [0.021, 5.905, 6.923], [-1.902, 5.959, 8.343], [-5.958, 5.947, 8.383], [-5.875, 9.782, 8.436], [1.934, 5.822, 8.396], [-1.883, 3.95, 9.648], [-2.022, 7.935, 9.76], [1.922, 3.845, 9.838], [-5.903, 7.825, 9.917], [-3.836, 4.64, 10.659], [-0.097, 3.081, 10.942], [-4.01, 11.853, 11.313], [-3.895, 7.405, 11.347], [-5.868, 9.666, 12.67], [-2.024, 9.5, 12.379], [0.025, 7.421, 12.856], [-1.924, 5.476, 12.964], [2.116, 5.616, 13.296], [0.106, 3.727, 13.265], [-2.158, 9.697, 15.139], [-0.124, 7.688, 15.616], [-2.097, 5.727, 15.847], [1.864, 5.739, 16.229], [-4.039, 7.65, 15.22], [-0.064, 3.734, 16.083], [1.876, 1.734, 15.568], [3.841, 3.702, 16.279], [1.176, 6.4, 19.043], [-1.827, 9.377, 17.959], [-2.573, 6.202, 18.726], [-5.167, 8.787, 18.253], [0.761, 2.872, 20.192], [-1.288, 4.925, 21.77], [-4.674, 8.297, 21.573], [2.324, 5.238, 22.155], [-1.083, 8.648, 21.287], [-3.641, 11.199, 20.131], [0.448, 7.138, 24.102], [-3.166, 6.814, 24.063], [-6.871, 10.499, 23.829]]}, "structure_relaxed_in_r2scan": {"lattice_angstrom": [[3.93, 3.931, 0.0], [-7.861, 7.861, 0.0], [-0.769, 0.822, 42.73]], "species": ["Y", "P", "Y", "P", "Y", "P", "Y", "Y", "Y", "As", "Y", "Y", "P", "P", "Y", "Ga", "Ga", "Ga", "Ga", "As", "As", "As", "As", "Ga", "Ga", "Ga", "Ga", "P", "P", "P", "P", "Ga", "Ga", "Ga", "Ga", "As", "As", "As", "As", "Ga", "Ga", "Ga", "Ga", "P", "P", "P", "P", "Ga", "Ga", "Ga", "Ga", "As", "As", "As", "As", "Ga", "Ga", "Ga", "Ga", "P", "P", "P", "P", "Ga", "Ga", "Ga", "Ga", "As", "As", "As", "As", "Ga", "Ga", "Ga", "Ga", "P", "P", "P", "P", "Ga", "Ga", "Ga", "Ga", "Y", "Y", "As", "Y", "Y", "P", "As", "Y", "As", "As", "Y", "Y", "As", "Y", "Y", "Y", "Y", "Y", "Y", "Y", "Y", "Y", "Y", "Y", "Y", "Y", "Y"], "cartesian_positions_angstrom": [[-2.224, 9.765, -18.901], [1.577, 2.046, -16.153], [3.527, 4.022, -16.229], [1.533, 6.03, -15.961], [-0.419, 7.949, -16.068], [-2.341, 9.878, -16.104], [-4.282, 7.89, -16.024], [-0.424, 4.056, -16.055], [1.583, 2.082, -13.403], [3.587, 4.041, -13.358], [1.524, 6.045, -13.259], [-2.372, 9.82, -13.361], [-4.398, 7.889, -13.196], [-0.436, 4.06, -13.167], [-2.442, 5.923, -13.075], [-0.416, 7.841, -11.468], [3.061, 3.901, -10.973], [-3.248, 7.89, -11.006], [0.502, 3.924, -10.929], [-3.904, 5.822, -9.84], [-0.024, 5.99, -9.746], [-0.05, 1.91, -9.702], [-3.911, 9.833, -9.721], [-5.854, 5.937, -8.311], [-2.01, 2.021, -8.258], [-1.981, 5.84, -8.308], [-5.905, 9.736, -8.281], [-1.966, 7.857, -6.991], [-5.886, 7.836, -6.915], [1.955, 3.912, -6.984], [-1.967, 3.94, -6.91], [-3.93, 3.931, -5.61], [-3.93, 7.862, -5.61], [0.0, 0.0, -5.61], [0.0, 3.931, -5.61], [-3.93, 5.896, -4.171], [-3.93, 9.827, -4.171], [0.0, 1.965, -4.171], [0.0, 5.896, -4.171], [-1.965, 9.827, -2.731], [-5.896, 9.827, -2.731], [1.965, 5.896, -2.731], [-1.965, 5.896, -2.731], [-1.965, 7.862, -1.39], [-5.896, 7.862, -1.39], [1.965, 3.931, -1.39], [-1.965, 3.931, -1.39], [-3.93, 3.931, -0.048], [-3.93, 7.862, -0.048], [0.0, 0.0, -0.048], [0.0, 3.931, -0.048], [-3.93, 5.896, 1.39], [-3.93, 9.827, 1.39], [0.0, 1.965, 1.39], [0.0, 5.896, 1.39], [-1.965, 9.827, 2.83], [-5.896, 9.827, 2.83], [1.965, 5.896, 2.83], [-1.965, 5.896, 2.83], [-1.965, 7.862, 4.172], [-5.896, 7.862, 4.172], [1.965, 3.931, 4.172], [-1.965, 3.931, 4.172], [-3.93, 3.931, 5.513], [-3.93, 7.862, 5.513], [0.0, 0.0, 5.513], [0.0, 3.931, 5.513], [-3.938, 5.905, 6.976], [-3.961, 9.828, 6.935], [-0.002, 1.942, 6.987], [0.024, 5.9, 6.918], [-1.905, 5.937, 8.347], [-5.958, 5.926, 8.381], [-5.879, 9.778, 8.435], [1.931, 5.816, 8.408], [-1.907, 3.94, 9.637], [-2.019, 7.912, 9.721], [1.929, 3.84, 9.824], [-5.927, 7.823, 9.85], [-3.869, 4.638, 10.667], [-0.096, 3.086, 10.933], [-3.993, 11.692, 11.273], [-3.933, 7.759, 11.287], [-5.904, 9.676, 12.673], [-1.955, 9.627, 12.454], [-0.008, 7.438, 12.875], [-1.97, 5.52, 12.897], [2.072, 5.636, 13.23], [0.073, 3.757, 13.245], [-2.161, 9.692, 15.235], [-0.142, 7.72, 15.627], [-2.085, 5.726, 15.788], [1.855, 5.77, 16.145], [-4.055, 7.658, 15.294], [-0.07, 3.762, 16.047], [1.899, 1.792, 15.566], [3.852, 3.777, 16.247], [1.224, 6.386, 18.989], [-1.856, 9.463, 18.096], [-2.521, 6.185, 18.674], [-5.132, 8.817, 18.226], [0.774, 2.897, 20.118], [-1.231, 4.895, 21.683], [-4.692, 8.36, 21.435], [2.355, 5.244, 22.152], [-0.993, 8.594, 21.272], [-3.696, 11.301, 20.205], [0.473, 7.125, 24.058], [-3.14, 6.804, 23.9], [-6.866, 10.54, 23.822]]}}], "notes_on_the_results": {"notes": ["in cell 1 the two interfaces together are rich in the semiconductor's anions, as the search could choose among a face's endings and add atoms; a real contact with fewer to draw on could have another barrier", "in its cell the two crystals have mixed, so the interface isn't abrupt: the barrier there is that of the mixed layer found, and not of the contact's own crystal and face, and the interface energy includes the heat of that reaction, as far as this thin cell and short search let it go", "the search could add or remove atoms at the chemical potentials given, as if from a reservoir, and the interface energy includes what that gained; had the two crystals been their only source, with pure elements left over or the alloy's proportions shifted, the same cells would give −3.15 J/m², or less if those elements reacted in turn", "in cell 1 the thin contact has sheared, changed its structure or lost its order, as most atoms in its middle have left its crystal's sites, and the interface energy includes what that gained", "along (001) this ordered alloy is a stack of pure planes, and the search tried only three of each face's four endings, so which parent compound's layer meets the contact, and a surplus of up to a plane, may come from that limit or from only a slight preference"]}, "run_times": ["structure search with the learned potential PET-MAD (110 atoms): 443 s on 16 vCPUs (AMD EPYC).", "r²SCAN relaxation in our DFT code (110 atoms): 317 s on 16 vCPUs (AMD EPYC).", "r²SCAN single point in our DFT code (110 atoms): 693 s on 16 vCPUs (Intel Xeon)."]}